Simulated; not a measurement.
{"formula": "BaAl2O4", "space_group": "P6_3", "property": "surface energy and band edges", "of": {"face": "(1 0 -1 1)", "terminations": ["O, with 2 O at 0.28 Å beneath it as cut", "3 O, with Al at 0.43 Å beneath it as cut"]}, "method": {"name": "r²SCAN on a slab, with HSE06 for the band edges that are marked so", "program": "dft", "known_error": "In our tests on ten faces, ionisation energies were on average 0.4 eV off in HSE06 and 0.8 in r²SCAN, and up to 1.1 and 1.7 too low (MgO), and seven faces' affinities 0.3 and 0.4 eV off on average, and up to 0.9 and 1.2; the surface energy is untested."}, "notes": ["The band edges are the crystal's own, and leave out the face's states in the gap, which either side may hold.", "The cut parts a slightly buckled plane of atoms, and a face that ends in the whole plane can have very different values.", "The cut breaks 10.6 Ba–O (2.67 to 3.22 Å) and 6.1 Al–O (1.74 to 1.76 Å) bonds per nm², for the two new faces together.", "The slab's two sides differ, so its energy and stress are their means, and any pair of numbers is in the order of the terminations.", "The slab is bare and stoichiometric. A learned potential (PET-OMat) chose its cut and starting positions, from which r²SCAN relaxed it, with its middle held. A reconstruction may have been missed.", "The remaining notes are on the crystal's structure and ground state.", "The gap in r²SCAN is typically 20 to 30% too narrow, by our tests."], "caution": "Some of these results are doubtful; see the notes after them.", "values": {"mean_surface_energy_J_per_m2": 1.49, "ionisation_energy_eV": [6.15, 6.07], "electron_affinity_eV": [1.4, 1.31], "ionisation_energy_hse06_eV": [6.9, 6.82], "electron_affinity_hse06_eV": [1.09, 1.02], "filled_surface_states_above_valence_top_eV": 1.18, "empty_surface_states_below_conduction_bottom_eV": 0.49, "mean_tensile_surface_stress_averaged_over_directions_N_per_m": 0.9, "outer_atoms_move_out_from_slab_middle_A": [{"O": -0.46}, {"O": {"least": -0.52, "greatest": -0.08}}]}, "structure": {"cell": {"a": 10.458, "c": 8.789}, "sites": [["Ba", "2a", 0, 0, 0], ["Ba", "6c", 0.0077, 0.5009, 0.0121], ["Al", "2b", "1/3", "2/3", 0.2018], ["Al", "2b", "1/3", "2/3", 0.8009], ["Al", "6c", 0.1539, 0.3281, 0.7048], ["Al", "6c", 0.1552, 0.3311, 0.3181], ["O", "2b", "1/3", "2/3", 1.0013], ["O", "6c", -0.0031, 0.8197, 0.7342], ["O", "6c", -0.0004, 0.3136, 0.8006], ["O", "6c", 0.1112, 0.3212, 0.5114], ["O", "6c", 0.1818, 0.6846, 0.7439], ["O", "6c", 0.1792, 0.5009, 0.2565]], "relaxed_in": "r²SCAN", "starting_structure": "a measured one from the Crystallography Open Database", "slab": {"atoms": 168, "thickness_A": 18.9, "surface_cell": {"a": 10.46, "b": 13.66, "gamma": 67.5}}}, "ground_state": {"method": "r²SCAN", "program": "dft", "energy_above_hull_meV_per_atom": 0, "magnetic_order": "none"}, "notes_on_the_results": {"notes": ["Relaxing forms new Al–O bonds of 1.71 Å in place of severed ones.", "It moves Al atoms by up to 1.7 Å, so the values are of a face that has rearranged, and may no longer end as it was cut."]}, "run_times": {"this_property": ["The learned potential PET-OMat, first guess at the structure, which DFT may not use (56 atoms): 11 s on 4 vCPUs (Intel Xeon).", "The learned potential PET-OMat, screening and relaxations of candidate slabs, 4 runs: from 4.0 min (at most 128 atoms, 1 face) to 12 min (at most 200 atoms, 5 faces) on 16 vCPUs (AMD EPYC), summing to 28 min.", "r²SCAN single point, 18 runs: from 19 s (112 atoms, 4 k-points, cell with vacuum) to 16 min (168 atoms, 24 k-points, cell with vacuum) on 16 vCPUs (Intel Xeon), summing to 48 min.", "r²SCAN single point, 6 runs: from 25 s (56 atoms, 12 k-points) to 2.0 min (112 atoms, 4 k-points, cell with vacuum) on 4 vCPUs, summing to 6.0 min.", "r²SCAN relaxation in a fixed cell, 3 runs (112 atoms, 4 k-points, cell with vacuum): from 5 s (5 steps) to 6 s (7 steps) on one H100 GPU, summing to 16 s.", "r²SCAN relaxation in a fixed cell, 7 runs (4 k-points, cell with vacuum): from 63 s (168 atoms, 5 steps) to 4.0 min (168 atoms, 9 steps) on 16 vCPUs, summing to 18 min.", "r²SCAN single point with band energies, 5 runs (168 atoms, cell with vacuum): from 2.8 min (4 k-points, bands at 6 k-points) to 7.8 min (4 k-points, bands at 14 k-points) on 16 vCPUs, summing to 26 min.", "r²SCAN single point with band energies (56 atoms, 12 k-points, bands at 1 k-point): 37 s on 4 vCPUs (Intel Xeon).", "HSE06 single point with band energies (56 atoms, 12 k-points, bands at 1 k-point): 42 s on 32 vCPUs (AMD EPYC).", "HSE06 single point, 4 runs (112 atoms, cell with vacuum): from 70 s to 6.3 min (both of those: 4 k-points) on 16 vCPUs, summing to 13 min.", "Together these used 36 vCPU-hours and 16 s of an H100.", "These runs were for 5 cuts of its faces together."]}}